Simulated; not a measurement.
{"formula": "LiSr2CuN2", "space_group": "P4_2/mnm", "property": "band gap", "method": {"name": "HSE06, without phonons or spin–orbit coupling, but for the values that name the coupling", "program": "dft", "known_error": "In our tests on 80 compounds of Cu or Ag, HSE06 missed the measured gap by 0.35 eV on average, and was usually too narrow."}, "values": {"band_gap_eV": 1.32, "gap_type": "direct", "valence_top_at": "Γ", "conduction_bottom_at": "Γ", "least_direct_gap_eV": 1.32, "band_gap_with_spin_orbit_eV": 1.32}, "structure": {"cell": {"a": 5.406, "c": 7.245}, "sites": [["Li", "2a", 0, 0, 0], ["Sr", "4d", 0, 0.5, 0.25], ["Cu", "2b", 0, 0, 0.5], ["N", "4f", 0.2551, 0.2551, 0]], "relaxed_in": "r²SCAN", "starting_structure": "a calculated one, made by putting other elements into a structure from the Materials Project or the Crystallography Open Database and relaxing it with the learned potential PET-OMat"}, "ground_state": {"method": "r²SCAN", "program": "dft", "energy_above_hull_meV_per_atom": 0, "band_gap_eV": 0.54, "magnetic_order": "none"}, "notes_on_the_results": {"notes": ["Spin–orbit coupling doesn't change the gap in r²SCAN on this structure, and so is taken not to change HSE06's."]}, "run_times": {"this_property": ["HSE06 single point (12 atoms, 64 k-points): 7 s on 16 vCPUs (AMD EPYC).", "r²SCAN+SOC single point with band energies (12 atoms, 64 k-points, with a search for the band edges over many further k-points): 6 s on 16 vCPUs (AMD EPYC).", "Together these used 3.5 vCPU-minutes.", "Of these, the runs added for a study of the band edges with spin–orbit coupling (methods run: r²SCAN+SOC) used 96 vCPU-seconds.", "A calculation may also rest on runs that weren't added for it."]}}